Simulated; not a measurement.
{"material": "P6₃/mmc Ti₂AlN(0001) on Fm-3m Ir(111)", "family": "joints between two conductors", "design": {"substrate": "Ir", "film": "Ti2AlN", "fit": 1}, "method": "One abrupt interface between two stoichiometric slabs in vacuum, at 0 K, with the film strained to the substrate. Indices are on the axes of each space group's standard setting. Each crystal was relaxed beforehand in r²SCAN+rVV10 in VASP. The learned potential PET-MAD ranked its faces and endings, and with D3 chose the arrangement, and but for magnetic metals and some other magnets set the film's thinning and inner displacements and each slab's far face, which DFT holds as they are. r²SCAN+rVV10 in our DFT code (PAW, 480 eV, dipole correction) relaxed up to 6 Å on each side of the interface, and the same atoms of each slab alone, for up to three pairs of endings. The values are those of the pair with the highest work of separation less the cost of its two cuts, which is the potential's less what the bare slabs gain in DFT.", "check_against_measurements": {"summary": "The works were compared with published values for 30 pairs. The 6 pairs of solid elements, whose values rest on estimated surface energies, were 0.27 J/m² off (root mean square), but the 24 of a metal on a carbide, nitride or boride, mostly measured as liquid drops and then raised by 28% (the median by which the solid metals' calculated surface energies exceed their liquids' measured surface tensions), were 1.3 J/m² too high on average, and their differences hardly beat predicting none (1.15 against 1.26 J/m²). The work functions of 41 faces, nearly all of elements, were 0.31 eV off, and 0.11 eV too low on average. Works between other compounds, and the distance, are unchecked. About a fifth of the library was added after this comparison: most of its magnets, ordered alloys and semimetals, every crystal of over 24 atoms, and those with Pr, Nd or a noble gas.", "properties": {"work of separation": {"bar": "missed, with an error in a change of 1.18 J/m², against a bar of 0.45 and 1.44 for predicting no change", "least_change_taken_as_resolved": "1.45 J/m²"}, "contact potential": {"bar": "missed, with an error in a change of 0.41 eV, against a bar of 0.30 and 0.82 for predicting no change", "least_change_taken_as_resolved": "0.45 eV"}}}, "warnings": ["Nothing tests how far the two crystals would react in time, or whether this interface could be grown. Other faces, endings or oxygen contents can give very different values."], "substrate": {"formula": "Ir", "space_group": "Fm-3m", "lattice_lengths_A": [3.833, 3.833, 3.833], "face": "(111)", "cells_in_the_ending": 1, "outer_planes_before_relaxing": "Ir, Ir at 2.2 Å", "bare_work_function_eV": 5.63}, "film": {"formula": "Ti2AlN", "space_group": "P6_3/mmc", "lattice_lengths_A": [2.975, 2.975, 13.605], "face": "(0001)", "cells_in_the_ending": 1, "outer_planes_before_relaxing": "Ti, N at 1.2 Å, Ti at 2.3 Å", "on_the_relaxed_bare_face": "each element's outermost atom lies at a depth of 0.0 Å for Ti, 1.1 Å for N and 4.4 Å for Al", "note": "The lattice lengths are the unstrained crystal's, and the bare levels the strained film's.", "bare_work_function_eV": 4.91}, "fit": "7 cells of Ti₂AlN(0001) on 9 of Ir(111), with [1-540] along [10-1], in 57.2 Å² and 110 atoms; the film is strained by +3.3% and +3.3% in the plane and −1.6% along its normal", "values": {"work_of_separation_J_per_m2": 6.54, "shortest_distance_across_A": 2.4, "contact_potential_eV": -0.71}, "standard_errors": {}, "definitions": {"work_of_separation_J_per_m2": "The energy to part the interface into two relaxed slabs, with the film still strained.", "shortest_distance_across_A": "The shortest distance between an atom of the substrate and one of the film.", "contact_potential_eV": "The film's work function less the substrate's, on the bare faces that join."}, "search": ["the learned potential PET-MAD, with D3's dispersion, relaxed 32 placings of 2 pairs of endings, and has a work of separation of 6.69 J/m² for this one", "Ti₂AlN ends, before relaxing and in one cell of its face, in Ti, N at 1.2 Å, Ti at 2.3 Å"], "other_endings": ["in the same DFT with Ti₂AlN ending in Al, Ti at 2.2 Å, which ranks 1.49 J/m² behind: contact potential −1.63 eV and work of separation 5.05 J/m², with a bare work function of 3.99 eV for Ti₂AlN and Al–Ir nearest across (its joined cell's furthest atom, of Al, moved 0.92 Å)"], "bonding": "shortest distance across 2.40 Å (Ti–Ir, the film's atom first); contacts within 1.17 times their covalent radii and 0.7 Å of both atoms' shortest: Ti–Ir 33.2 per nm² at 2.40–3.10 Å", "structure": {"cell_A": [[8.13, 0.0, 0.0], [-4.065, 7.041, 0.0], [0.0, 0.0, 38.4]], "symbols": "Ir Ir Ir Ir Ir Ir Ir Ir Ir Ir Ir Ir Ir Ir Ir Ir Ir Ir Ir Ir Ir Ir Ir Ir Ir Ir Ir Ir Ir Ir Ir Ir Ir Ir Ir Ir Ir Ir Ir Ir Ir Ir Ir Ir Ir Ir Ir Ir Ir Ir Ir Ir Ir Ir Al Ti N Ti Al Ti N Ti Al Ti N Ti Al Ti N Ti Al Ti N Ti Al Ti N Ti Al Ti N Ti Al Ti N Ti Al Ti N Ti Al Ti N Ti Al Ti N Ti Al Ti N Ti Al Ti N Ti Al Ti N Ti", "substrate_atoms": 54, "positions_from_the_learned_potential_A": [[1.36, 0.78, 7.04], [0.0, 1.56, 9.2], [0.0, 0.0, 11.4], [1.35, 0.8, 13.63], [-0.03, 1.59, 15.85], [0.07, 0.07, 18.15], [0.0, 3.13, 7.04], [-1.35, 3.91, 9.2], [-1.36, 2.35, 11.4], [-0.01, 3.14, 13.63], [-1.4, 3.89, 15.81], [6.68, 2.37, 18.15], [-1.35, 5.48, 7.04], [-2.71, 6.26, 9.2], [-2.71, 4.69, 11.4], [-1.36, 5.48, 13.63], [-2.7, 6.31, 15.8], [-2.74, 4.77, 17.98], [4.07, 0.78, 7.04], [2.71, 1.56, 9.2], [2.71, -0.0, 11.4], [4.06, 0.78, 13.63], [2.73, 1.58, 15.84], [-1.28, 7.03, 17.98], [2.71, 3.13, 7.04], [1.36, 3.91, 9.2], [1.36, 2.35, 11.4], [2.71, 3.13, 13.63], [1.36, 3.9, 15.85], [1.38, 2.36, 18.15], [1.36, 5.48, 7.04], [0.0, 6.26, 9.2], [-0.0, 4.69, 11.4], [1.37, 5.47, 13.63], [0.04, 6.23, 15.81], [-0.05, 4.64, 17.99], [6.78, 0.78, 7.04], [5.42, 1.56, 9.2], [5.42, -0.0, 11.4], [6.78, 0.78, 13.64], [5.42, 1.53, 15.85], [1.38, 6.95, 18.15], [5.42, 3.13, 7.04], [4.07, 3.91, 9.2], [4.07, 2.35, 11.4], [5.41, 3.12, 13.63], [4.05, 3.92, 15.84], [4.05, 2.36, 18.14], [4.07, 5.48, 7.04], [2.71, 6.26, 9.2], [2.71, 4.69, 11.4], [4.07, 5.48, 13.63], [2.74, 6.28, 15.85], [2.7, 4.68, 18.15], [-1.33, 5.48, 31.36], [2.15, 0.12, 29.16], [-0.18, 6.82, 28.02], [-1.34, 5.48, 26.91], [2.15, 0.12, 24.72], [-1.34, 5.48, 22.52], [-0.21, 6.85, 21.4], [2.02, 0.14, 20.29], [0.41, 0.45, 31.36], [-0.17, 2.13, 29.16], [1.57, 1.8, 28.02], [0.4, 0.45, 26.91], [-0.17, 2.13, 24.72], [0.4, 0.44, 22.55], [1.57, 1.8, 21.46], [-0.16, 2.11, 20.26], [3.9, 4.47, 31.36], [3.31, 6.15, 29.16], [-3.08, 5.82, 28.02], [3.89, 4.48, 26.91], [3.31, 6.16, 24.72], [3.89, 4.48, 22.54], [-3.08, 5.78, 21.4], [3.28, 6.15, 20.26], [6.22, 2.46, 31.36], [5.63, 4.14, 29.16], [-0.76, 3.81, 28.02], [6.21, 2.47, 26.91], [5.63, 4.14, 24.72], [6.23, 2.46, 22.55], [-0.72, 3.82, 21.4], [5.68, 4.02, 20.29], [1.58, 6.48, 31.36], [5.05, 1.12, 29.16], [6.79, 0.79, 28.02], [1.57, 6.49, 26.91], [5.05, 1.13, 24.72], [1.56, 6.5, 22.55], [6.79, 0.79, 21.42], [5.06, 1.15, 20.26], [1.0, 3.47, 31.36], [0.41, 5.15, 29.16], [2.15, 4.81, 28.02], [0.99, 3.47, 26.91], [0.41, 5.15, 24.72], [0.98, 3.47, 22.54], [2.15, 4.8, 21.46], [0.49, 5.24, 20.29], [3.32, 1.46, 31.36], [2.73, 3.13, 29.16], [4.47, 2.8, 28.02], [3.31, 1.46, 26.91], [2.73, 3.14, 24.72], [3.31, 1.46, 22.54], [4.46, 2.8, 21.46], [2.73, 3.14, 20.28]], "relaxed_positions_A": [[1.36, 0.78, 7.04], [0.0, 1.56, 9.2], [0.0, 0.0, 11.4], [1.36, 0.79, 13.62], [-0.03, 1.59, 15.84], [0.03, 0.07, 18.13], [0.0, 3.13, 7.04], [-1.35, 3.91, 9.2], [-1.36, 2.35, 11.4], [0.0, 3.13, 13.62], [-1.4, 3.9, 15.81], [6.68, 2.37, 18.13], [-1.35, 5.48, 7.04], [-2.71, 6.26, 9.2], [-2.71, 4.69, 11.4], [-1.35, 5.47, 13.62], [-2.71, 6.3, 15.8], [-2.76, 4.76, 18.01], [4.07, 0.78, 7.04], [2.71, 1.56, 9.2], [2.71, 0.0, 11.4], [4.07, 0.77, 13.62], [2.72, 1.57, 15.84], [-1.32, 7.04, 18.0], [2.71, 3.13, 7.04], [1.36, 3.91, 9.2], [1.36, 2.35, 11.4], [2.71, 3.13, 13.63], [1.34, 3.9, 15.84], [1.37, 2.36, 18.14], [1.36, 5.48, 7.04], [0.0, 6.26, 9.2], [0.0, 4.69, 11.4], [1.37, 5.47, 13.62], [0.02, 6.24, 15.81], [-0.06, 4.65, 18.02], [6.78, 0.78, 7.04], [5.42, 1.56, 9.2], [5.42, 0.0, 11.4], [6.78, 0.78, 13.62], [5.41, 1.54, 15.84], [1.36, 6.98, 18.13], [5.42, 3.13, 7.04], [4.07, 3.91, 9.2], [4.07, 2.35, 11.4], [5.41, 3.12, 13.63], [4.05, 3.92, 15.84], [4.03, 2.37, 18.16], [4.07, 5.48, 7.04], [2.71, 6.26, 9.2], [2.71, 4.69, 11.4], [4.08, 5.47, 13.62], [2.73, 6.27, 15.84], [2.67, 4.68, 18.16], [-1.32, 5.49, 31.41], [2.15, 0.12, 29.21], [-0.17, 6.83, 28.07], [-1.33, 5.49, 26.95], [2.15, 0.13, 24.77], [-1.33, 5.5, 22.54], [-0.21, 6.86, 21.41], [2.03, 0.17, 20.29], [0.42, 0.46, 31.41], [-0.17, 2.14, 29.21], [1.57, 1.8, 28.07], [0.41, 0.46, 26.95], [-0.17, 2.14, 24.77], [0.4, 0.46, 22.57], [1.56, 1.82, 21.47], [-0.17, 2.13, 20.27], [3.9, 4.48, 31.41], [3.31, 6.16, 29.21], [-3.08, 5.83, 28.07], [3.89, 4.49, 26.95], [3.31, 6.16, 24.77], [3.9, 4.49, 22.56], [-3.08, 5.8, 21.41], [3.3, 6.16, 20.26], [6.22, 2.47, 31.41], [5.64, 4.15, 29.21], [-0.75, 3.82, 28.07], [6.22, 2.47, 26.95], [5.64, 4.15, 24.77], [6.23, 2.47, 22.57], [-0.72, 3.83, 21.42], [5.67, 4.04, 20.29], [1.58, 6.49, 31.41], [5.06, 1.13, 29.21], [6.8, 0.8, 28.07], [1.57, 6.5, 26.95], [5.06, 1.14, 24.77], [1.56, 6.51, 22.57], [6.8, 0.8, 21.43], [5.05, 1.15, 20.27], [1.0, 3.48, 31.41], [0.41, 5.15, 29.21], [2.15, 4.82, 28.07], [0.99, 3.48, 26.95], [0.41, 5.16, 24.77], [0.98, 3.49, 22.56], [2.15, 4.82, 21.48], [0.49, 5.25, 20.28], [3.32, 1.46, 31.41], [2.73, 3.14, 29.21], [4.47, 2.81, 28.07], [3.31, 1.47, 26.95], [2.73, 3.15, 24.77], [3.31, 1.47, 22.56], [4.47, 2.81, 21.47], [2.72, 3.15, 20.31]], "largest_force_eV_per_A": 0.056}, "run_times": ["structure search with the learned potential PET-MAD and D3 (110 atoms): 207 s on 16 vCPUs (AMD EPYC).", "r²SCAN+rVV10 relaxation of a slab in our DFT code, 5 runs (54 to 110 atoms): 31 to 311 s each on 16 vCPUs (AMD EPYC, Intel Xeon).", "r²SCAN+rVV10 single point of a slab in our DFT code, 2 runs (110 atoms): 249 to 299 s each on 60 vCPUs (Intel Xeon).", "r²SCAN+rVV10 single point of a slab in our DFT code, 3 runs (54 to 56 atoms): 85 to 89 s each on 16 vCPUs (AMD EPYC, Intel Xeon)."]}